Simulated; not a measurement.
{"formula": "C6H18N4O7S2", "space_group": "P-1", "property": "effective masses", "method": {"name": "r²SCAN+rVV10 without spin–orbit coupling or phonons, as the bare bands' conductivity masses, averaged over each edge's carriers at 300 K", "program": "The DFT code and BoltzTraP2 26.3.1"}, "notes": ["A carrier's mass is the harmonic mean over directions.", "The distance to the next band is the least at one k-point, among the states within 0.1 eV of the edge.", "A density-of-states mass gives the effective density of states at 300 K, and can lie under the conductivity mass where a band isn't parabolic.", "Values are capped at 50 mₑ. A heavier mass is only rough, and the interpolation's noise can make it far too light.", "Coordinates of k are in the reciprocal axes of the conventional cell.", "The remaining notes are on the crystal's structure and ground state.", "In a crystal of molecules, the gap in r²SCAN+rVV10 was typically 35 to 45% narrower than by G₀W₀ in our tests."], "caution": "Some of these results are doubtful; see the notes after them.", "values": {"electron_mass_mₑ": 10, "electron_masses_by_direction_mₑ": {"at 3° from [011]": 5.1, "at 3° from the normal to the bc plane": 19, "at 8° from [01−1]": 26}, "electron_density_of_states_mass_mₑ": 9.8, "effective_density_of_conduction_states_at_300_K_per_cm3": 7.7e+20, "conduction_bottom_at": "near k = (0.3, 0.11, −0.59)", "distance_to_the_next_conduction_band_eV": 0.0, "hole_mass_mₑ": 35, "hole_masses_by_direction_mₑ": {"along a": 13, "at 12° from c": "over 50", "at 2° from the normal to the ac plane": "over 50"}, "hole_density_of_states_mass_mₑ": 14, "effective_density_of_valence_states_at_300_K_per_cm3": 1.3e+21, "valence_top_at": "Γ", "distance_to_the_next_valence_band_eV": 0.03}, "structure": {"cell": {"a": 5.631, "b": 10.41, "c": 11.615, "alpha": 105.52, "beta": 101.76, "gamma": 97.95}, "sites": [["C", "2i", 0.0922, 0.3012, 0.0196], ["C", "2i", 0.1903, 0.2875, 0.3675], ["C", "2i", 0.2369, 0.6751, 0.1452], ["C", "2i", 0.3256, 0.838, 0.0343], ["C", "2i", 0.3174, 0.1794, 0.527], ["C", "2i", 0.3775, 0.6571, 0.5109], ["H", "2i", 0.0326, 0.3772, 0.086], ["H", "2i", 0.0342, 0.2039, 0.3164], ["H", "2i", 0.0945, 0.6252, 0.1786], ["H", "2i", 0.1366, 0.3591, 0.4401], ["H", "2i", 0.1441, 0.1055, 0.486], ["H", "2i", 0.1624, 0.2277, 0.0616], ["H", "2i", 0.2292, 0.3503, 0.9827], ["H", "2i", 0.2342, 0.698, 0.4632], ["H", "2i", 0.2548, 0.9142, 0.997], ["H", "2i", 0.2591, 0.3392, 0.3075], ["H", "2i", 0.2953, 0.6013, 0.0766], ["H", "2i", 0.293, 0.2663, 0.5969], ["H", "2i", 0.3191, 0.6192, 0.5817], ["H", "2i", 0.3616, 0.7576, 0.9621], ["H", "2i", 0.3971, 0.7324, 0.2199], ["H", "2i", 0.4274, 0.5778, 0.4433], ["H", "2i", 0.4627, 0.1332, 0.5661], ["H", "2i", 0.4935, 0.8826, 0.1081], ["O", "2i", 0.0562, 0.0128, 0.8735], ["O", "2i", 0.1125, 0.4872, 0.6849], ["O", "2i", 0.1319, 0.1794, 0.7609], ["O", "2i", 0.2879, 0.9157, 0.618], ["O", "2i", 0.3029, 0.5237, 0.8771], ["O", "2i", 0.4652, 0.1482, 0.2116], ["O", "2i", 0.5118, 0.5045, 0.738], ["N", "2i", 0.134, 0.7716, 0.0833], ["N", "2i", 0.2806, 0.9674, 0.3011], ["N", "2i", 0.3086, 0.5053, 0.7666], ["N", "2i", 0.3943, 0.2332, 0.4305], ["S", "2i", 0.0348, 0.9017, 0.196], ["S", "2i", 0.478, 0.0972, 0.315]], "relaxed_in": "r²SCAN+rVV10", "starting_structure": "a measured one from the Crystallography Open Database"}, "ground_state": {"method": "r²SCAN+rVV10", "program": "dft", "energy_above_hull_meV_per_atom": 354, "magnetic_order": "none"}, "notes_on_the_results": {"notes": ["Holes, whose edge lies at Γ: 13.4 mₑ along a, 110 at 12° from c and 2200 at 2° from the normal to the ac plane, with a harmonic mean of 35.5. Their density-of-states mass, with all bands and valleys, is 14.2 mₑ. At the edge's own wavevector, the next band lies 0.05 eV lower. Among the states within 0.1 eV of the edge, that vertical distance falls to about 0.03 eV.", "HSE06 puts the valence top at zone-boundary point k = (0, 0.5, −0.5), so the holes' masses may differ from these."], "on_the_method": {"known_error": "We have no test on crystals of molecules or on bands as narrow as its electrons' and holes', whose masses depend strongly on the functional, and whose real carriers often hop as small polarons."}}, "run_times": {"this_property": ["r²SCAN+rVV10 single point with band energies, 6 runs (74 atoms, 16 k-points): from 12 s (bands at 2 k-points) to 3.8 min (bands at 320 k-points) on 16 vCPUs, summing to 8.2 min.", "BoltzTraP2, band interpolation and Boltzmann transport (74 atoms, 6 bands, 325 irreducible k-points): 4 s on 4 vCPUs (Intel Xeon).", "Together these used 2.2 vCPU-hours."]}}